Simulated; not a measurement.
{"film": "amorphous As₂Se₃", "guest": "Cs", "method": "Plane-wave PAW DFT in our DFT code, at Γ, in fixed periodic cells with one added atom of the guest. Many starts were proposed by a learned potential, and r²SCAN found every structure here, with a cutoff of 330 eV, coarse grids and a held total spin. Energies are single points at those structures, with a free spin and the program's search for lower electronic states, in r²SCAN, r²SCAN+rVV10 and PBEsol at 570 eV, and in HSE06 and DD-PBE0 at 510 eV. (The cutoffs are smooth, and the program's warnings quote their upper ends, 10% higher.) Another method may prefer another site, spin or path than r²SCAN's. DD-PBE0 is PBE0 with 1/ε∞ of exact exchange, here 0.13. A full shell with a wide gap was tested for a magnetic state only in r²SCAN. There is no spin–orbit coupling, and no thermal or zero-point term. A cell's highest filled and lowest empty Kohn–Sham levels are given where they lie at the guest, shifted for its images, which can put them outside the gap.", "cells": "The film is modelled by 6 periodic cells, with no surface, which were chosen from 10 for a low energy and a wide gap. First a learned NEP potential quenched them from the melt at a median rate of about 0.5 K/ps under 0.3 GPa, and the learned PET-MAD-S 1.6 annealed those. r²SCAN, in an earlier build of our DFT code, then aged each by keeping whichever of over 100 local disturbances lowered it, and r²SCAN+rVV10 relaxed it to zero stress. This record uses 2 of them.", "check_against_measurements": "We found no measured energy of solution or charge level to check these against. The charges missed their comparison: cells with Cu, Ag or Au are stablest at −1 at mid-gap, while tracers of all three drift as about +1 in the real glass. In HSE06, +1 lies under 0.1 eV higher (4% of the gap or less). The guest's Bader charge is nearly the same at both, so the glass holds the two further electrons. Ten ions' bonds in silica, two silicate glasses and As₂Se₃ were a mean of 3.7% from those in X-ray absorption, and mostly too long, which missed our mark of 3%. The measured ions have compensating charges nearby, which these lack, and six are in a glass of another composition.", "known_errors": "Cells scatter by a median 0.14 eV, and in 10 trials another seed's first search moved the stablest energy by a mean of 0.15 eV (each about 6% of a typical one), and at worst by 0.65 eV. In cells four times as large, 9 energies at charge +1 moved by a mean of 0.02 eV (about 1%), 16 at +2 by 0.10 eV (2%), and 10 at higher charges by 0.25 eV (5%), and at worst by 0.53 eV. About a tenth of charged sites have a potential that is centred away from the guest, and can be further off. VASP's r²SCAN, at the same structures, differed from 21 energies of solution by a mean of 0.04 eV (1.5%). A search twice as hard found a site over 0.1 eV lower for 16 of 81 charges, and ended that much higher for 3. Real films have rarer and deeper sites, and other defects, than a few small cells do, and their density may differ.", "film_alone": {"atoms_in_a_cell": {"As": 42, "Se": 63}, "density_g_per_cm3": 4.47, "r²SCAN_permittivity_at_Γ_as_a_median_of_three_cells": {"static": 10.57, "optical": 7.47}, "gap_at_Γ_eV": {"r²SCAN": 1.52, "r²SCAN+rVV10": 1.5, "PBEsol": 1.23, "HSE06": 2.0, "DD-PBE0": 2.0}, "flaws_summed_over_these_cells": {"As with 4 bonds": 1, "Se with 3 bonds": 2, "Se with 1 bonds": 1}}, "definitions": "An energy of solution is that of moving one atom from its own crystal (bcc Cs, relaxed in each semilocal method on a dense mesh), or from the vacuum, to the lowest site found in a cell. Any electrons go to or from the middle of that method's gap. A real contact sets another Fermi level, and each eV higher adds the charge × 1 eV, so a negative energy needn't mean that the metal dissolves. A charge is the whole cell's, and needn't be the guest's oxidation state. Its images are corrected by Kumagai and Oba's scheme. Charges from 0 to +1 were tried. A learned potential relaxed over 100 starts in a cell, in its voids and its bonds, and at each charge r²SCAN relaxed the lowest few and some others. The guest replaces no atom, so a slow reaction with the film could end lower. A charge has values only if r²SCAN leaves no loose electron, hole or spin in the film in at least half of the cells, though the film's own bonds may take up or give a pair of electrons. A level under 0 or over the gap lies in a band. Two of the film's atoms count as bonded up to 0.33 Å over their covalent radii's sum, unless both are Si, Ge, B or P and they share two or more N, O or C neighbours. A bond is listed as broken or made only if their distance also changes by over 0.5 Å, and a metal's contacts with metals, Si or Ge aren't listed.", "stablest_charge_at_mid-gap": {"r²SCAN": "+1", "r²SCAN+rVV10": "+1", "PBEsol": "+1", "HSE06": "+1", "DD-PBE0": "+1"}, "its_mean_energy_of_solution_eV": {"from_its_crystal": {"r²SCAN": -2.28, "r²SCAN+rVV10": -2.59, "PBEsol": -2.35}, "from_the_free_atom": {"r²SCAN": -2.95, "r²SCAN+rVV10": -3.36, "PBEsol": -3.12, "HSE06": -2.74, "DD-PBE0": -2.63}}, "references'_moments_μB": {"the_free_atom": 1.0}, "methods_agree_on": {"the_sign_from_its_crystal": true, "the_sign_from_the_free_atom": true}, "by_charge": {"+1": {"mean_from_its_crystal_eV": {"r²SCAN": -2.28, "r²SCAN+rVV10": -2.59, "PBEsol": -2.35}, "mean_from_the_free_atom_eV": {"r²SCAN": -2.95, "r²SCAN+rVV10": -3.36, "PBEsol": -3.12, "HSE06": -2.74, "DD-PBE0": -2.63}, "r²SCAN_lowest_sites": {"cell 1": {"from_its_crystal_eV": -2.23, "charge_correction_in_that_eV": 0.19, "film's_bonds_changed": "none", "neighbours_Å": "As 3.63, As 3.64, Se 3.67, Se 3.69, As 3.71, Se 3.83, Se 3.87, As 4.12", "guest's_Bader_charge_e": 0.83, "cell's_moment_μB": 0}, "cell 2": {"from_its_crystal_eV": -2.32, "charge_correction_in_that_eV": 0.18, "film's_bonds_changed": {"broken": {"As–Se": 3}, "made": {"As–Se": 3}}, "neighbours_Å": "Se 3.56, Se 3.58, Se 3.67, Se 3.70, Se 3.73, Se 3.87, Se 3.87, Se 3.97, Se 4.00", "guest's_Bader_charge_e": 0.82, "cell's_moment_μB": 0, "atoms_within_3.6_Å_of_the_guest_xyz": "Se -0.72 -1.80 -2.98; Se -0.11 2.68 2.37"}}}}, "charges_with_no_value": {"0": "In r²SCAN an electron lies in the film, away from the guest, in most or all of the cells."}, "run_times": ["the guest's starting places, by geometry alone, 2 runs: 10 to 16 s each on 4 vCPUs (AMD EPYC 9755).", "relaxations with a learned potential, and not DFT, 8 runs (106 atoms): 2 to 9 s each on one shared H100.", "relaxations at each charge, in r²SCAN at the searches' cutoff, in our DFT code, 2 runs (106 atoms): 65 to 78 s each on one H100.", "single points in r²SCAN, then r²SCAN+rVV10, then PBEsol, with the search for lower states, in our DFT code, 4 runs (105 to 106 atoms): 141 to 564 s each on 8 vCPUs (AMD EPYC, AMD EPYC 9755).", "single points in HSE06, then DD-PBE0, with the search for lower states, in our DFT code, 2 runs (105 atoms): 23 to 62 s each on one H200.", "single points in HSE06, then DD-PBE0, with the search for lower states, in our DFT code, 2 runs (106 atoms): 22 to 48 s each on one H100.", "relaxations of the film with the guest taken out, in r²SCAN at the searches' cutoff, in our DFT code, 2 runs (105 atoms): 113 to 153 s each on 4 vCPUs (AMD EPYC 9755).", "single points in r²SCAN, with the search for lower states, in our DFT code, 2 runs (105 atoms): 246 to 256 s each on 8 vCPUs (AMD EPYC 9755).", "relaxations at each charge, in r²SCAN at the searches' cutoff, in our DFT code: 2 s on 4 vCPUs (AMD EPYC 9755).", "the free atom in r²SCAN, in our DFT code (1 atoms): 30 s on 8 vCPUs (AMD EPYC).", "the free atom in r²SCAN+rVV10, in our DFT code (1 atoms): 37 s on 8 vCPUs (AMD EPYC).", "the free atom in PBEsol, in our DFT code (1 atoms): 22 s on 8 vCPUs (AMD EPYC).", "the free atom in HSE06, in our DFT code (1 atoms): 32 s on 8 vCPUs (AMD EPYC).", "the free atom in DD-PBE0, in our DFT code (1 atoms): 42 s on 8 vCPUs (AMD EPYC 9755).", "the guest's own crystal, relaxed in r²SCAN, in our DFT code (1 atoms): 26 s on 8 vCPUs (AMD EPYC).", "the guest's own crystal, relaxed in r²SCAN+rVV10, in our DFT code (1 atoms): 19 s on 8 vCPUs (AMD EPYC).", "the guest's own crystal, relaxed in PBEsol, in our DFT code (1 atoms): 12 s on 8 vCPUs (AMD EPYC)."]}